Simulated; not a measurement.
{"formula": "ScHfZr2As4", "space_group": "P2/m", "property": "electric field gradients and quadrupole couplings", "method": {"name": "r²SCAN", "program": "dft", "known_error": "In our tests on 74 crystals, 83 quadrupole couplings of various elements lay typically 10% from the measured ones, and within 25% four times in five, though small ones can be far off."}, "notes": ["Spin–orbit coupling is left out, which can move the gradients at and beside Hf. In our tests it moved some heavy elements' by next to nothing, and Bi's in Bi₂Se₃ by over half."], "caution": "Some of these results are doubtful; see the notes after them.", "values": {"sites": null}, "structure": {"cell": {"a": 6.66, "b": 3.84, "c": 6.677, "beta": 109.31}, "sites": [["Sc", "1a", 0, 0, 0], ["Hf", "1e", 0.5, 0.5, 0], ["Zr", "1f", 0, 0.5, 0.5], ["Zr", "1g", 0.5, 0, 0.5], ["As", "2m", 0.2518, 0, 0.7543], ["As", "2n", 0.2492, 0.5, 0.2462]], "relaxed_in": "r²SCAN", "starting_structure": "a calculated one from the Alexandria database"}, "ground_state": {"method": "r²SCAN", "program": "dft", "energy_above_hull_meV_per_atom": 41, "magnetic_order": "none"}, "notes_on_the_results": {"notes": ["The gradients are for atoms at rest. Vzz is the tensor's principal value of largest size, in 10²¹ V/m², and η its asymmetry. C_Q is the size of eQVzz/h, for ⁷⁵As, which has spin 3/2 and Q = +311 mb (Stone, IAEA, INDC(NDS)-0833, 2021). A site's number counts its element's sites in the structure's order. None is given as a value, since a gradient at As didn't settle.", "At As1, Vzz = −0.161 along its bonds to Sc and Zr and η = 0.47, so ⁷⁵As has C_Q = 1.21 MHz and its NQR line at 0.627 MHz. A coarser mesh of k-points changes it by 18%.", "The gradient at As2 didn't settle, since its Vzz of about −0.02 changes by 0.05 on a coarser mesh of k-points.", "By Löwdin's projections, As1's p orbital along the axis of Vzz holds 1.32 electrons, and the two across it 1.32 each on average. These counts move charge from anions to cations, so they compare only between sites with like neighbours, and to about 0.03 electron. In our tests an imbalance of under 0.2 electron followed the gradient poorly.", "Vzz at other sites: Sc −0.26, Hf −2.61, Zr1 −0.99, Zr2 −0.79.", "At another element's site that isn't called unsure, a coarser mesh of k-points may change the gradient by up to a quarter, or by 0.04 × 10²¹ V/m² where it is small."]}, "run_times": {"this_property": ["r²SCAN single point with electric field gradients, 2 runs (8 atoms): 22 s (1,170 k-points) and 40 s (2,376 k-points) on 16 vCPUs (AMD EPYC).", "r²SCAN single point (8 atoms, 560 k-points): 15 s on 16 vCPUs (AMD EPYC).", "Together these used 21 vCPU-minutes."]}}